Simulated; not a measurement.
{"formula": "MgMnGa2O6", "space_group": "R3", "property": "Bader charges", "method": {"name": "r²SCAN+U (U = 1.7 eV on Mn), with Bader's analysis of the density", "program": "our DFT code", "known_error": "In our tests on over 100 crystals, our DFT code's and VASP's mean charges of an element differed by 0.01 e in the median, and by about 0.3 e at most, in perchlorates, where our DFT code's match a calculation with all the electrons."}, "notes": ["A Bader charge is not an oxidation state: in a salt it's usually smaller, and in an alloy it also counts how the atoms share the space.", "Our own script averages the atoms' charges, and gives any maximum of the density on a bond between two like atoms of a non-metal or metalloid to those atoms.", "The remaining notes are on the crystal's structure and ground state.", "In our tests on oxides, the gap in r²SCAN with a U missed measured ones by 0.5 eV on average, and was about as often too wide as too narrow.", "r²SCAN+U can choose the wrong magnetic order, or give one to a crystal that really has none."], "values": {"mean_charges_e": {"Mg": 1.76, "Mn": 2.03, "Ga": 2.0, "O": -1.3}, "mean_basin_volumes_Å3": {"Mg": 4.5, "Mn": 6.7, "Ga": 7.2, "O": 11.8}}, "structure": {"cell": {"a": 4.978, "c": 13.484}, "sites": [["Mg", "3a", 0, 0, 0], ["Mn", "3a", 0, 0, 0.4882], ["Ga", "3a", 0, 0, 0.2841], ["Ga", "3a", 0, 0, 0.7919], ["O", "9b", 0.0125, 0.7137, 0.3967], ["O", "9b", 0.0241, 0.3459, 0.5581]], "relaxed_in": "r²SCAN+U (U = 1.7 eV on Mn)", "starting_structure": "a calculated one from the Alexandria database"}, "ground_state": {"method": "r²SCAN+U", "program": "our DFT code", "energy_above_hull_meV_per_atom": 26, "magnetic_order": "antiferromagnetic"}, "run_times": {"this_property": ["Our DFT code, r²SCAN+U single point with Bader charges (20 atoms, 256 k-points, spin-polarised): 84 s on 16 vCPUs (AMD EPYC)."]}}